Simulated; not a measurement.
{"formula": "CaLaCuTeSe2", "space_group": "Cmcm", "property": "orbital make-up of the electronic states", "method": {"name": "r²SCAN+rVV10, with Löwdin's projections of the states", "program": "our DFT code", "known_error": "In our tests on 61 crystals, our DFT code and VASP agreed within 0.05 eV on a centre and 1 point on a share nine times in ten, but another choice of orbitals often changes a share by 10 to 60% of itself, and typically moves a centre by 0.1 eV, or by 0.3 for an early metal's d and 0.7 for a metal's p."}, "notes": ["Our DFT code projects the states on free atoms' orbitals, made orthogonal by Löwdin's method, and our own script averages over energy, so counts and shares are approximate.", "A shell's centre is the mean energy of the middle 80% of its filled states, over all its element's atoms, and its marks are the means around their 10% and 90% points. Its count includes its share of the bonds, so a formally empty shell has one too.", "Energies are from the valence-band top, and states are counted down to −12 eV, or −17 for La 5d, Te 5s, Te 5p and Se 4p. A shell may have gaps between its marks, so its centre is a mean and needn't be a level. Weight in a distant band can pull a mark far out, and the centre too.", "The shares of the highest filled and the lowest empty state are means over any states that are degenerate with them. Those within 0.3 eV can differ, since a flatter band nearby can outweigh that state.", "The rest of the states lies in shells that aren't named, such as most elements' outer s, or in no orbital, as between the atoms. Most metals' empty p shells aren't projected on, so their neighbours' counts and shares take in part of that weight.", "The empty d shell of Ca is projected on for the shares, and not for the counts.", "The d shells of Ca and La are wide enough to take in part of the neighbours' states, so their weight in the filled states can be too high.", "The f shell of La is empty in the free atom, so its count is mixed in from other states, and its weight in the filled states depends much on the projection.", "These states are calculated without spin–orbit coupling, which would split Se 4p and Te 5p.", "The remaining notes are on the crystal's structure and ground state.", "r²SCAN+rVV10 puts Cu's and Ag's filled d levels too high, so such a compound's gap is typically 0.6 to 1.1 eV too narrow, and can close."], "structure": {"cell": {"a": 4.146, "b": 13.532, "c": 11.687}, "sites": [["Ca", "4c", 0, 0.2209, 0.25], ["La", "4a", 0, 0, 0], ["Cu", "4c", 0, 0.5241, 0.25], ["Te", "4c", 0, 0.9028, 0.25], ["Se", "8f", 0, 0.361, 0.5882]], "relaxed_in": "r²SCAN+rVV10", "starting_structure": "a calculated one from the Open Quantum Materials Database"}, "values": {"filled_shells": {"La 5d": {"electrons_per_atom": 1.9, "centre_eV": null, "lower_mark_eV": null, "upper_mark_eV": -1.0}, "La 4f": {"electrons_per_atom": 0.2, "centre_eV": -1.52, "lower_mark_eV": -3.4, "upper_mark_eV": -0.4}, "Cu 3d": {"electrons_per_atom": 9.8, "centre_eV": -2.07, "lower_mark_eV": -3.2, "upper_mark_eV": -0.8}, "Te 5s": {"electrons_per_atom": 1.8, "centre_eV": -10.9, "lower_mark_eV": -11.2, "upper_mark_eV": -9.2}, "Te 5p": {"electrons_per_atom": 4.9, "centre_eV": -2.46, "lower_mark_eV": -4.3, "upper_mark_eV": -0.6}, "Se 4p": {"electrons_per_atom": 4.9, "centre_eV": -2.64, "lower_mark_eV": -4.0, "upper_mark_eV": -1.0}}, "shares_within_0.3_eV_of_the_valence_band_top_percent": {"Te 5p": 41, "Cu 3d": 30, "Se 4p": 17, "Ca 3d": 4, "La 4f": 3, "La 5d": 3, "the rest": 2}, "shares_within_0.3_eV_of_the_conduction_band_bottom_percent": {"La 5d": 61, "Ca 3d": 22, "Se 4p": 5, "Cu 3d": 3, "La 4f": 2, "Te 5p": 1, "the rest": 5}, "shares_of_the_highest_filled_state_percent": {"Te 5p": 54, "Cu 3d": 29, "Se 4p": 8, "Ca 3d": 4, "La 4f": 4, "the rest": 1}, "shares_of_the_lowest_empty_state_percent": {"La 5d": 61, "Ca 3d": 24, "Cu 3d": 5, "Se 4p": 4, "Te 5p": 1, "the rest": 4}}, "ground_state": {"method": "r²SCAN+rVV10", "program": "our DFT code", "energy_above_hull_meV_per_atom": 93, "magnetic_order": "none"}, "notes_on_the_results": {"notes": ["Part of La 5d lies far down, among the s bands, which pull its lower mark down to −10.6 eV, and can pull its centre too, which comes out at −3.28 eV, so neither is given as a value."]}, "run_times": {"this_property": ["Our DFT code, r²SCAN+rVV10 single point with density of states, 2 runs (12 atoms, 147 k-points, 980-point k-mesh for the density of states): 46 to 54 s each on 16 vCPUs (AMD EPYC).", "Of these, the runs added for the analysis of the shells (methods run: r²SCAN+rVV10) used 14 vCPU-minutes.", "Of these, the runs added for the analysis of the band edges (methods run: r²SCAN+rVV10) used 12 vCPU-minutes.", "A calculation may also rest on runs that weren't added for it."]}}